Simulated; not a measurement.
{"series": "Exchange of F in WF6 with a co-reactant, in the gas", "what_changes": "the co-reactant", "about": "These values are gathered from the members' own records, and the series may have further members that aren't given here. A pair of members is compared in the methods that have both. The methods disagree on it if two put it in opposite orders, each by more than any stated margin, and it's otherwise too close to tell if one is within that margin. Signs are counted likewise. A percentage is null where the mean size is within the margin. Agreement between methods doesn't show that they're right.", "quantities": [{"quantity": "the reaction's enthalpy at 298 K, in kJ/mol", "methods_and_checks": ["Single points, in Gaussian bases, on PBE0-D3(BJ) structures, with shared vibrational and spin–orbit terms. CCSD(T) is in a triple-zeta basis, with MP2's correction to quadruple zeta. A member may never have been made. The check that follows covers only the members that are marked as within it. On 30 measured exchange enthalpies (nearly all the mean, per ligand, of replacing all of a centre's halides, methyls or hydrides with HF or water), ωB97M-V is off by a mean of 5 kJ/mol (11%), and passes the marks that were set beforehand."], "members": [{"member": "H2, which leaves H on the centre and gives H–F", "ωB97M-V": 152.3, "PBE0-D3(BJ)": 145.7, "r²SCAN-D4": 171.5, "ωB97M(2)": 157.8, "CCSD(T)": 159.5}, {"member": "SiH4, which leaves H on the centre and gives SiH3–F", "ωB97M-V": 42.2, "PBE0-D3(BJ)": 45.6, "r²SCAN-D4": 57.3, "ωB97M(2)": 48.4, "CCSD(T)": 48.0}, {"member": "NH3, which leaves NH2 on the centre and gives H–F", "ωB97M-V": 45.4, "PBE0-D3(BJ)": 40.1, "r²SCAN-D4": 52.4, "ωB97M(2)": 42.9, "CCSD(T)": 38.3}, {"member": "H2O, which leaves OH on the centre and gives H–F", "ωB97M-V": 18.3, "PBE0-D3(BJ)": 15.3, "r²SCAN-D4": 21.3, "ωB97M(2)": 17.9, "CCSD(T)": 15.2}], "agreement": {"margin": 4.0, "all methods": {"on_each_member's_sign": {"agree": 4, "disagree": 0}, "on_each_pair's_order": {"agree": 5, "disagree": 0, "too_close_to_tell": 1}}, "PBE0-D3(BJ) against ωB97M-V": {"on_each_member's_sign": {"agree": 4, "disagree": 0}, "on_each_pair's_order": {"agree": 5, "disagree": 0, "too_close_to_tell": 1}, "mean_difference": -2.88, "mean_absolute_difference_as_percent_of_the_mean_size": 7.1, "mean_absolute_difference_in_changes_between_members_as_percent_of_their_mean_size": 8.0}, "r²SCAN-D4 against ωB97M-V": {"on_each_member's_sign": {"agree": 4, "disagree": 0}, "on_each_pair's_order": {"agree": 5, "disagree": 0, "too_close_to_tell": 1}, "mean_difference": 11.1, "mean_absolute_difference_as_percent_of_the_mean_size": 17.2, "mean_absolute_difference_in_changes_between_members_as_percent_of_their_mean_size": 14.0}, "ωB97M(2) against ωB97M-V": {"on_each_member's_sign": {"agree": 4, "disagree": 0}, "on_each_pair's_order": {"agree": 5, "disagree": 0, "too_close_to_tell": 1}, "mean_difference": 2.2, "mean_absolute_difference_as_percent_of_the_mean_size": 5.7, "mean_absolute_difference_in_changes_between_members_as_percent_of_their_mean_size": 7.9}, "CCSD(T) against ωB97M-V": {"on_each_member's_sign": {"agree": 4, "disagree": 0}, "on_each_pair's_order": {"agree": 5, "disagree": 0, "too_close_to_tell": 1}, "mean_difference": 0.7, "mean_absolute_difference_as_percent_of_the_mean_size": 9.0, "mean_absolute_difference_in_changes_between_members_as_percent_of_their_mean_size": 12.8}}}, {"quantity": "the saddle point's enthalpy over the separate reactants at 298 K, in kJ/mol", "methods_and_checks": ["Single points, in Gaussian bases, on PBE0-D3(BJ) structures, with shared vibrational and spin–orbit terms. CCSD(T) is in a triple-zeta basis, with MP2's correction to quadruple zeta. A member may never have been made. The check that follows covers only the members that are marked as within it. A check on 9 measured activation energies (of β-hydride elimination from alkyls of B, Al and Ga, and of the decay of SiH4, Si2H6 and GeH4) missed its marks, as only 5 gave a saddle in PBE0. With ωB97M-V added for such saddles, 9 of the same cases give one, and ωB97M-V is off by a mean of 10 kJ/mol (6.3%), and most on Si2H6, whose saddle lies under its products. Its changes between like molecules are 83% off, and too few are clear for a verdict. Any complex of the two reactants isn't calculated here. Where a Lewis acid meets a base such as NH3 or H2O, the barrier from their complex can be higher by 100 kJ/mol or more."], "members": [{"member": "H2, which leaves H on the centre and gives H–F", "ωB97M-V": 186.6, "PBE0-D3(BJ)": 174.9, "r²SCAN-D4": 177.2, "ωB97M(2)": 188.6, "CCSD(T)": 196.8}, {"member": "SiH4, which leaves H on the centre and gives SiH3–F", "ωB97M-V": 109.2, "PBE0-D3(BJ)": 106.4, "r²SCAN-D4": 105.0, "ωB97M(2)": 112.0, "CCSD(T)": 117.9}, {"member": "NH3, which leaves NH2 on the centre and gives H–F", "ωB97M-V": 88.1, "PBE0-D3(BJ)": 84.2, "r²SCAN-D4": 84.1, "ωB97M(2)": 90.9, "CCSD(T)": 97.0}, {"member": "H2O, which leaves OH on the centre and gives H–F", "ωB97M-V": 68.8, "PBE0-D3(BJ)": 68.0, "r²SCAN-D4": 59.4, "ωB97M(2)": 72.2, "CCSD(T)": 78.5}], "agreement": {"margin": 4.0, "all methods": {"on_each_member's_sign": {"agree": 4, "disagree": 0}, "on_each_pair's_order": {"agree": 6, "disagree": 0}}, "PBE0-D3(BJ) against ωB97M-V": {"on_each_member's_sign": {"agree": 4, "disagree": 0}, "on_each_pair's_order": {"agree": 6, "disagree": 0}, "mean_difference": -4.8, "mean_absolute_difference_as_percent_of_the_mean_size": 4.2, "mean_absolute_difference_in_changes_between_members_as_percent_of_their_mean_size": 9.0}, "r²SCAN-D4 against ωB97M-V": {"on_each_member's_sign": {"agree": 4, "disagree": 0}, "on_each_pair's_order": {"agree": 6, "disagree": 0}, "mean_difference": -6.75, "mean_absolute_difference_as_percent_of_the_mean_size": 6.0, "mean_absolute_difference_in_changes_between_members_as_percent_of_their_mean_size": 5.7}, "ωB97M(2) against ωB97M-V": {"on_each_member's_sign": {"agree": 4, "disagree": 0}, "on_each_pair's_order": {"agree": 6, "disagree": 0}, "mean_difference": 2.75, "mean_absolute_difference_as_percent_of_the_mean_size": 2.4, "mean_absolute_difference_in_changes_between_members_as_percent_of_their_mean_size": 1.1}, "CCSD(T) against ωB97M-V": {"on_each_member's_sign": {"agree": 4, "disagree": 0}, "on_each_pair's_order": {"agree": 6, "disagree": 0}, "mean_difference": 9.38, "mean_absolute_difference_as_percent_of_the_mean_size": 8.3, "mean_absolute_difference_in_changes_between_members_as_percent_of_their_mean_size": 1.4}}}]}